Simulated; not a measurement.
{"material": "amorphous Sb₃₆Ge₃₁Se₃₃", "nominal_atomic_percent": {"Ge": 31.0, "Sb": 36.0, "Se": 33.0}, "how_its_cells_were_made": "A learned potential (a NEP) cooled 6 melts of about 100 atoms (starting temperature 1200 K) at 0.7 K/ps, under 0.3 GPa, and another, PET-MAD, annealed them. VASP, in r²SCAN+rVV10 without spin, then relaxed each glass's atoms and volume at 0 K. The melts were cooled under a load, which was chosen to bring six trial glasses near their measured densities. So fast a quench leaves more disorder than a real glass has, and the composition may really crystallise or unmix.", "cell": "Number 6 of 6. One cell's values scatter about the glass's.", "atoms_in_the_cell": {"Ge": 31, "Sb": 36, "Se": 33}, "structure": {"method": "A learned potential's quench, last relaxed in r²SCAN+rVV10 by our DFT code.", "cubic_cell_side_angstrom": 14.158, "positions_angstrom": {"Ge": [[0.84, 11.3, 11.87], [12.91, 13.36, 7.07], [13.23, 2.29, 14.15], [9.65, 8.78, 0.62], [6.59, 7.56, 12.84], [9.39, 7.44, 8.96], [2.13, 12.01, 8.63], [10.2, 9.74, 3.98], [1.1, 2.87, 7.52], [5.32, 3.46, 5.65], [11.55, 10.33, 0.29], [9.1, 7.53, 12.74], [3.81, 5.33, 12.53], [0.04, 10.03, 3.16], [3.3, 8.92, 1.97], [10.12, 13.99, 14.14], [10.08, 4.16, 2.1], [11.52, 4.56, 9.51], [7.82, 10.31, 3.69], [7.89, 13.86, 12.84], [13.24, 1.52, 7.93], [10.82, 12.88, 5.79], [2.2, 14.14, 9.84], [8.0, 2.03, 9.47], [9.3, 3.1, 13.03], [3.94, 9.41, 10.66], [1.86, 3.56, 5.29], [4.18, 0.45, 11.41], [8.11, 9.89, 6.76], [5.65, 12.92, 10.15], [14.03, 13.45, 13.1]], "Sb": [[2.71, 7.17, 8.02], [8.03, 5.79, 2.55], [1.62, 10.94, 1.24], [14.08, 3.23, 3.48], [1.84, 6.24, 5.41], [5.79, 7.86, 1.31], [10.17, 0.56, 3.86], [3.52, 9.09, 4.73], [12.95, 6.67, 8.27], [12.35, 0.1, 1.94], [10.85, 10.17, 6.5], [2.72, 3.3, 11.15], [10.78, 5.4, 12.4], [1.94, 6.55, 1.99], [7.41, 10.3, 1.08], [14.01, 9.47, 13.59], [0.75, 9.77, 5.68], [1.23, 12.6, 6.14], [7.16, 12.09, 5.58], [4.31, 11.79, 5.17], [2.63, 0.64, 1.61], [8.61, 4.98, 5.25], [6.22, 0.22, 3.32], [13.85, 0.56, 10.56], [10.47, 7.38, 2.73], [11.92, 11.36, 2.71], [5.42, 6.3, 7.44], [10.34, 9.05, 10.83], [14.06, 3.53, 11.84], [9.79, 14.02, 9.67], [1.36, 4.96, 9.23], [12.24, 4.8, 0.7], [0.56, 6.61, 13.61], [5.34, 1.61, 0.9], [8.09, 11.99, 10.92], [12.29, 12.45, 9.53]], "Se": [[9.08, 13.84, 7.2], [2.49, 7.25, 11.99], [2.22, 0.21, 13.25], [11.04, 1.53, 12.44], [10.84, 3.9, 4.37], [3.7, 2.14, 4.55], [8.48, 13.26, 2.44], [5.74, 13.49, 13.84], [5.15, 5.7, 4.85], [7.46, 2.58, 5.21], [7.43, 8.87, 8.78], [13.93, 0.74, 4.09], [8.89, 2.25, 1.15], [10.65, 7.28, 6.92], [0.63, 10.36, 9.61], [12.43, 7.67, 11.4], [9.03, 5.13, 9.32], [4.48, 11.21, 8.65], [11.11, 11.98, 12.8], [1.42, 3.02, 1.33], [13.55, 5.5, 6.01], [6.11, 0.67, 8.72], [4.88, 3.79, 7.96], [3.17, 11.11, 12.28], [13.71, 7.76, 2.67], [7.35, 2.0, 11.95], [6.04, 9.71, 11.97], [11.23, 2.72, 7.9], [2.69, 1.1, 7.77], [4.7, 12.34, 2.65], [4.21, 5.14, 0.65], [5.88, 5.77, 11.4], [7.24, 8.37, 5.11]]}}, "density": {"method": "The volume that VASP's r²SCAN+rVV10 gave after the learned potential's quench.", "known_error": "It was about 4% under the measured density in 32 chalcogenide glasses and films.", "g_per_cm3": 5.41}, "thermal_conductivity": {"method": "Calculated by the harmonic theory of Allen and Feldman, in r²SCAN+rVV10 without spin, by our plane-wave PAW DFT code. That relaxed the cell's atoms again at its volume, to 0.003 eV/Å, and found its force constants by perturbation theory, at 300 eV and Γ. They were interpolated to 4×4×4 wavevectors. The long-ranged forces of the Born charges are left out in this cell, where the filled and empty levels at that k-point, which may be a defect's, lie within 0.5 eV, and the levels there are smeared by 0.05 eV. A mode's diffusivity sums its couplings to the others by the heat flux, and we gave that sum's delta function a Gaussian's standard deviation of 0.38 meV, which is four spacings of the lower half of the modes. The modes have Bose–Einstein statistics, and the structure is frozen at every temperature. Anharmonicity, the long free paths of sound waves, any electrons' heat and a film's interfaces are left out.", "known_error": "It usually reads low, and it failed its check on changes. For about 35 chalcogenide glasses and films at room temperature, it gave a median of about 0.75 of the measured value, and 0.6 to 1.15 for eight in ten. Most bulk selenides read about 0.7, as did Ge₂Sb₂Te₅, the best-measured film, while one laboratory's films and two Te-rich glasses mostly read high. It followed the changes among bulk Ge–Ga–Se glasses, but among like tellurides it did worse than assuming none. Other temperatures are unchecked, and many such glasses soften or crystallise below 600 K.", "at_300_k_w_per_m_k": 0.177, "along_x_y_and_z_at_300_k_w_per_m_k": [0.204, 0.162, 0.163], "by_temperature_w_per_m_k": {"100 K": 0.163, "150 K": 0.171, "200 K": 0.174, "250 K": 0.176, "300 K": 0.177, "400 K": 0.177, "500 K": 0.178, "600 K": 0.178}}, "run_times": ["r²SCAN+rVV10 relaxation, perturbation theory and Allen–Feldman sums in our DFT code (100 atoms): 850 s on 16 vCPUs (AMD EPYC)."]}